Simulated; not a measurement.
{"formula": "KZr2Te6", "space_group": "Amm2", "property": "Bader charges", "method": {"name": "r²SCAN+rVV10, with Bader's analysis of the density", "program": "our DFT code", "known_error": "In our tests on over 100 crystals, our DFT code's and VASP's mean charges of an element differed by 0.01 e in the median, and by about 0.3 e at most, in perchlorates, where our DFT code's match a calculation with all the electrons."}, "notes": ["Sites are numbered by element in the order of the structure's list, and are given only where an element's atoms differ by 0.05 e or more.", "A Bader charge is not an oxidation state: in a salt it's usually smaller, and in an alloy it also counts how the atoms share the space.", "Our own script averages the atoms' charges, and gives any maximum of the density on a bond between two like atoms of a non-metal or metalloid to those atoms.", "Electrons between the atoms, as in an electride, count as an atom's unless the density has a maximum there.", "The values leave out spin–orbit coupling."], "structure": {"cell": {"a": 5.968, "b": 4.029, "c": 23.435}, "sites": [["K", "2a", 0, 0, 0], ["Zr", "2a", 0, 0, 0.1806], ["Zr", "2b", 0.5, 0, 0.8228], ["Te", "2a", 0, 0, 0.7725], ["Te", "2b", 0.5, 0, 0.2309], ["Te", "4c", 0.2474, 0, 0.6093], ["Te", "4c", 0.2558, 0, 0.3939]], "relaxed_in": "r²SCAN+rVV10", "starting_structure": "a calculated one, made by putting other elements into a structure from the Materials Project or the Crystallography Open Database and relaxing it with the learned potential PET-OMat"}, "values": {"mean_charges_e": {"K": 0.8, "Zr": 1.74, "Te": -0.71}, "charges_of_unlike_sites_e": {"Te1": -0.87, "Te2": -0.87, "Te3": -0.63, "Te4": -0.64}, "mean_basin_volumes_Å3": {"K": 22.0, "Zr": 15.2, "Te": 37.4}}, "ground_state": {"method": "r²SCAN+rVV10", "program": "our DFT code", "energy_above_hull_meV_per_atom": 0, "magnetic_order": "none"}, "run_times": {"this_property": ["Our DFT code, r²SCAN+rVV10 single point with Bader charges (9 atoms, 336 k-points): 17 s on 16 vCPUs (Intel Xeon)."]}}